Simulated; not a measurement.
{"film": "hydrogenated amorphous silicon carbonitride (SiCN:H) with 39% H", "gas": "NH₃", "bond": "Si–C", "reaction": "Si–C + NH₃ → Si–NH₂ + H–C", "method": "Plane-wave PAW DFT in VASP 6.6.1, at Γ, in fixed periodic cells with one molecule and no spin. The learned potential PET-MAD, with D3(BJ), proposed paths from each bond's roomiest sides, chose the bonds that DFT repeats, and chose the optimiser's steps. r²SCAN+rVV10 converged every minimum and saddle on its own forces at 400 eV, and relaxed down both sides of each saddle. Vibrations, and the energies that an outcome or a doubt quotes, are also at those settings. The other energies are single points at those structures, at 600 eV and with harder PAW datasets for most non-metals, in r²SCAN+rVV10, r²SCAN, rev-vdW-DF2 and PBE0-D3(BJ), of which the last three may prefer other structures. The top and the products were also tried as a triplet and with opposed spins, in r²SCAN+rVV10.", "cells": "The film is modelled by 5 periodic cells, with no surface, which were chosen from 12 for a low energy and a wide gap. Each was built from chosen groups, with no dangling bond, by Wooten, Winer and Weaire's bond switching on our own rough springs, at a chosen 1.9 g/cm³, so its chemistry is assumed, and a deposited film has more defects. The learned potential PET-MAD-S 1.6 then relaxed each, with or without a brief anneal, and kept whichever of 50 or more local disturbances lowered it, and r²SCAN+rVV10 relaxed it to zero stress. This record uses 3 of them, with their atoms relaxed again in VASP.", "atoms_in_a_cell": {"Si": 36, "N": 22, "C": 28, "H": 54}, "check_against_measurements": "These reactions missed our check against the literature, which is thin, and covers only H₂O and H₂ at Si–O, Ge–O, Si–Si and Si–N. With zero-point energies, r²SCAN+rVV10's lowest energies of reaction were 0.5 to 1.6 eV under four measured enthalpies, in silica, a sodium silicate and amorphous silicon, with one sign right. That mean error of 1.1 eV, or 530% of their size, misses both our first mark of 35% and the looser 0.3 eV that replaced it. Looking afterwards, we found each measured value between our lowest and typical ones, so these quickly made cells' most strained bonds are probably weaker than those that such measurements see. Only two of three measured orders were right, as H₂ came out harder to free from silicon than from its nitride. Two barriers met their mark of 25% on average, which says little: H₂'s release from silicon was 36% too high, and SiO₂'s typical barrier for H₂O matched a value that a model only extrapolates from the growth of cracks.", "known_errors": "In 14 such reactions of small molecules, all four functionals put the top too low against CCSD(T), by 0.16 to 0.23 eV on average (12 to 18%). So their agreement doesn't bound the error, and a rate may be 10³ to 10⁴ times too high at 25 °C, though tunnelling would raise the true one. Their energies of reaction were 0.03 to 0.05 eV off (4 to 8%). At 26 bonds in films, none of them a sulphide or selenide, our second DFT code agreed in r²SCAN+rVV10 to about 0.01 eV (1 to 2%). So did a 2×2×2 mesh, but for In₂O₃ and silicon's Si–Si, where it was 0.05 to 0.08 eV higher (3 to 13%). The search can miss the molecule's lowest pose near a bond, which leaves a barrier too low. The rest is by the learned potential. In a cell twice as wide, tops moved by 0.05 eV on average (3%) and products by 0.08 eV (13%), mostly down. The choice of random bonds leaves a typical value unsure by about 0.2 eV (11% of a top, and 27% of an energy of reaction), and a lowest value depends on these cells' few most strained bonds. In eight cases of silicon's compounds with no metal, a search with twice the effort moved no lowest or median top or energy of reaction by over 0.07 eV (7% of their mean size).", "definitions": "The molecule H–Y splits across one of the film's bonds M–X, to give M–Y and X–H. Here M is Si, X is C, and Y is the molecule's N. Energies over the free gas include the strain of making room in a cell of fixed volume, which a surface would spare, and which can outweigh the bonds' own energies in a dense film or for a large molecule. The molecule reacts alone, inside the film. A second molecule, a surface, a charge or a radical can lower the barrier greatly. Other reactions, as where H goes to an atom that isn't bonded to M, weren't searched, and may be easier or end lower. These products too may lie lower once they have moved further apart. The top is the path's highest saddle, and the barrier counts from the lowest minimum found before it, which is usually the intact molecule near the bond or bound to M. Its way through the film to that minimum isn't included, and may be the slower step. The potential also proposed other forms of the molecule and of the products near the path's two ends, and the ways between those and the path weren't followed. The energy of reaction is that of the products' lowest form found. Where the film relaxed lower once the gas was taken away, energies count from that. Rates are for one bond, by harmonic transition-state theory, with no tunnelling or back reaction. Only the molecule, M, X and X's own H vibrate, none more softly than 60 cm⁻¹. A prefactor goes with the barrier as given, and so holds the zero-point term. The rate at 1 bar is the rate once there times the chance that a molecule is there, in equilibrium with an ideal gas, and free energies have each gas at 1 bar. The film needn't last at these temperatures.", "search": "The cells have 216 such bonds. The potential searched 24 at random, and 24 more whose tops or products were their cell's lowest in a quicker look at the rest. At the random ones it found a saddle at 18, other bonds reacting too or instead at 3, products that didn't last at 2 and the molecule falling apart once it was put there at 1. Those counts aren't DFT's.", "summary_eV": {"the lowest top over the free gas": {"r²SCAN+rVV10": 0.5, "r²SCAN": 0.75, "rev-vdW-DF2": 0.69, "PBE0-D3(BJ)": 0.47}, "the barrier at the bond with the lowest top": {"r²SCAN+rVV10": 0.88, "r²SCAN": 0.89, "rev-vdW-DF2": 1.0, "PBE0-D3(BJ)": 0.83}, "the lowest energy of reaction": {"r²SCAN+rVV10": -1.58, "r²SCAN": -1.38, "rev-vdW-DF2": -1.44, "PBE0-D3(BJ)": -1.52}, "a typical top over the free gas": {"r²SCAN+rVV10": 2.92, "r²SCAN": 3.18, "rev-vdW-DF2": 2.91, "PBE0-D3(BJ)": 2.91, "note": "It's over 3 bonds."}, "a typical barrier": {"r²SCAN+rVV10": 3.13, "r²SCAN": 3.16, "rev-vdW-DF2": 3.09, "PBE0-D3(BJ)": 3.13, "note": "It's over 3 bonds."}, "a typical energy of reaction": {"r²SCAN+rVV10": 1.49, "r²SCAN": 1.73, "rev-vdW-DF2": 1.53, "PBE0-D3(BJ)": 1.46, "note": "It's over 3 bonds."}}, "methods_agree_on": {"the sign of the lowest energy of reaction": true, "the sign of a typical energy of reaction": true, "the order of the bonds' tops": true, "the order of their energies of reaction": true}, "bonds": [{"cell": 1, "atoms_M_and_X": [16, 74], "chosen_for": "a low top", "outcome": "The path has one saddle. The products' lowest form is 0.19 eV under the path's own end.", "over_the_free_gas_and_the_bare_film_eV": {"before the top": {"r²SCAN+rVV10": -0.45, "r²SCAN": -0.26, "rev-vdW-DF2": -0.45, "PBE0-D3(BJ)": -0.44}, "top": {"r²SCAN+rVV10": 0.78, "r²SCAN": 1.0, "rev-vdW-DF2": 0.87, "PBE0-D3(BJ)": 0.72}, "products": {"r²SCAN+rVV10": -0.58, "r²SCAN": -0.36, "rev-vdW-DF2": -0.35, "PBE0-D3(BJ)": -0.63}}, "barrier_eV": {"r²SCAN+rVV10": 1.23, "r²SCAN": 1.26, "rev-vdW-DF2": 1.32, "PBE0-D3(BJ)": 1.16}, "r²SCAN+rVV10": {"zero-point_energies_to_add_eV": {"before the top": 0.03, "top": -0.01, "products": 0.12}, "top's_imaginary_wavenumber_with_the_rest_of_the_film_held_per_cm": 677, "bare_film": {"M's_neighbours_Å": "N 1.77, N 1.80, C 1.89, C 1.92", "X's_neighbours_Å": "H 1.10, Si 1.88, Si 1.89, Si 1.92", "angles_at_X_from_M_degrees": [93, 102, 146], "distances_Å": {"M–X": 1.92}, "Bader_charges": {"M": 2.87, "X": -2.11}, "gap_at_Γ_eV": {"r²SCAN+rVV10": 3.94, "PBE0-D3(BJ)": 5.49}}, "before the top": {"distances_Å": {"M–X": 1.93, "M–Y": 4.18, "Y–H": 1.02, "X–H": 5.37}, "Bader_charges": {"M": 2.87, "X": -2.1, "Y": -1.19, "H": 0.4}, "Y's_neighbours_Å": "H 1.02, H 1.02, H 1.02", "gap_at_Γ_eV": {"r²SCAN+rVV10": 3.88, "PBE0-D3(BJ)": 5.46}}, "top": {"distances_Å": {"M–X": 2.58, "M–Y": 1.9, "Y–H": 1.13, "X–H": 1.59}, "Bader_charges": {"M": 2.88, "X": -1.97, "Y": -1.5, "H": 0.48}, "gap_at_Γ_eV": {"r²SCAN+rVV10": 3.52, "PBE0-D3(BJ)": 4.99}}, "products": {"distances_Å": {"M–X": 3.07, "M–Y": 1.73, "Y–H": 3.76, "X–H": 1.09}, "Bader_charges": {"M": 2.98, "X": -1.49, "Y": -1.59, "H": 0.04}, "Y's_neighbours_Å": "H 1.01, H 1.01, Si 1.73", "gap_at_Γ_eV": {"r²SCAN+rVV10": 3.92, "PBE0-D3(BJ)": 5.46}}, "atoms_about_M_at_the_top_Å": "Si(M) 0.00 0.00 0.00; N -0.87 -1.02 1.13; N 1.12 0.92 1.02; N(Y) 0.99 -1.49 -0.62; C -1.56 0.87 -0.77; H(H) 1.24 -0.88 -1.54; H -0.38 -1.87 1.39; H -2.17 -0.02 -0.97; H 0.41 -2.30 -0.84; H 1.76 -1.76 -0.01; C(X) 1.02 0.49 -2.32; H 0.06 0.97 -2.46; Si 0.23 2.05 2.02; H 2.95 -0.95 1.24; Si 2.16 1.82 -1.84; H -1.33 0.35 -3.77; Si 1.27 -0.29 -3.94; H 0.14 -1.22 -4.28; H 2.96 -1.80 -2.95; H -0.65 1.84 -4.35; C 2.84 -1.29 -3.92", "rates": {"25 °C": {"log10_prefactor_per_s": 11.6, "log10_rate_once_there_per_s": -9.2, "log10_rate_at_1_bar_per_s": -9.2, "its_range_over_the_methods": [-11.6, -8.1], "free_energy_of_reaction_eV": -0.01}, "400 °C": {"log10_prefactor_per_s": 10.7, "log10_rate_once_there_per_s": 1.5, "log10_rate_at_1_bar_per_s": -0.6, "its_range_over_the_methods": [-2.3, -0.2], "free_energy_of_reaction_eV": 0.6}, "900 °C": {"log10_prefactor_per_s": 10.5, "log10_rate_once_there_per_s": 5.2, "log10_rate_at_1_bar_per_s": 2.0, "its_range_over_the_methods": [1.0, 2.3], "free_energy_of_reaction_eV": 1.37}}}}, {"cell": 1, "atoms_M_and_X": [27, 74], "chosen_for": "low products", "outcome": "The path has one saddle. The barrier counts from another minimum of the molecule's, which lies 0.05 eV under the path's start. With the rest of the film held, the reacting atoms have no unstable vibration at the top, so their softest stands in for it, and any rate is rougher.", "over_the_free_gas_and_the_bare_film_eV": {"before the top": {"r²SCAN+rVV10": -0.45, "r²SCAN": -0.26, "rev-vdW-DF2": -0.45, "PBE0-D3(BJ)": -0.45}, "top": {"r²SCAN+rVV10": 1.45, "r²SCAN": 1.67, "rev-vdW-DF2": 1.48, "PBE0-D3(BJ)": 1.48}, "products": {"r²SCAN+rVV10": -1.58, "r²SCAN": -1.38, "rev-vdW-DF2": -1.44, "PBE0-D3(BJ)": -1.52}}, "barrier_eV": {"r²SCAN+rVV10": 1.91, "r²SCAN": 1.93, "rev-vdW-DF2": 1.93, "PBE0-D3(BJ)": 1.93}, "r²SCAN+rVV10": {"zero-point_energies_to_add_eV": {"before the top": 0.03, "top": 0.1, "products": 0.07}, "bare_film": {"M's_neighbours_Å": "H 1.49, N 1.77, C 1.85, C 1.89", "X's_neighbours_Å": "H 1.10, Si 1.88, Si 1.89, Si 1.92", "angles_at_X_from_M_degrees": [90, 110, 146], "distances_Å": {"M–X": 1.89}, "Bader_charges": {"M": 2.83, "X": -2.11}, "gap_at_Γ_eV": {"r²SCAN+rVV10": 3.94, "PBE0-D3(BJ)": 5.49}}, "before the top": {"distances_Å": {"M–X": 1.89, "M–Y": 5.15, "Y–H": 1.02, "X–H": 5.41}, "Bader_charges": {"M": 2.83, "X": -2.1, "Y": -1.19, "H": 0.4}, "Y's_neighbours_Å": "H 1.02, H 1.02, H 1.02", "gap_at_Γ_eV": {"r²SCAN+rVV10": 3.88, "PBE0-D3(BJ)": 5.46}}, "top": {"distances_Å": {"M–X": 2.6, "M–Y": 1.92, "Y–H": 1.03, "X–H": 2.15}, "Bader_charges": {"M": 2.82, "X": -1.93, "Y": -1.41, "H": 0.49}, "gap_at_Γ_eV": {"r²SCAN+rVV10": 3.57, "PBE0-D3(BJ)": 5.05}}, "products": {"distances_Å": {"M–X": 3.73, "M–Y": 1.73, "Y–H": 3.53, "X–H": 1.1}, "Bader_charges": {"M": 2.93, "X": -1.38, "Y": -1.61, "H": 0.01}, "Y's_neighbours_Å": "H 1.01, H 1.01, Si 1.73", "gap_at_Γ_eV": {"r²SCAN+rVV10": 3.94, "PBE0-D3(BJ)": 5.5}}, "atoms_about_M_at_the_top_Å": "Si(M) 0.00 0.00 0.00; H -0.62 -0.83 -1.11; N -0.02 1.49 -0.90; C 1.69 -0.61 0.36; N(Y) -1.05 -1.08 1.18; H -0.62 1.39 -1.71; H(H) -0.63 -0.94 2.11; H 1.86 -1.53 -0.23; H 1.78 -0.88 1.41; H -1.08 -2.06 0.89; H -2.02 -0.77 1.29; H -1.08 1.53 1.68; C(X) -0.26 1.17 2.30; H -2.58 1.25 0.51; Si 0.86 2.60 2.46; H -3.05 -2.61 1.41; Si -1.18 1.22 3.94; H -2.13 -2.74 2.96; C 2.25 1.97 3.72; C -2.87 1.91 3.40; N -0.12 2.03 5.16", "rates": {"25 °C": {"log10_prefactor_per_s": 9.7, "log10_rate_once_there_per_s": -22.6, "log10_rate_at_1_bar_per_s": -22.6, "its_range_over_the_methods": [-24.8, -22.6], "free_energy_of_reaction_eV": -1.08}, "400 °C": {"log10_prefactor_per_s": 9.8, "log10_rate_once_there_per_s": -4.5, "log10_rate_at_1_bar_per_s": -6.6, "its_range_over_the_methods": [-8.2, -6.6], "free_energy_of_reaction_eV": -0.51}, "900 °C": {"log10_prefactor_per_s": 9.8, "log10_rate_once_there_per_s": 1.6, "log10_rate_at_1_bar_per_s": -1.5, "its_range_over_the_methods": [-2.4, -1.5], "free_energy_of_reaction_eV": 0.2}}}}, {"cell": 1, "atoms_M_and_X": [31, 69], "chosen_for": "being typical", "outcome": "The path has one saddle. The barrier counts from another minimum of the molecule's, which lies 0.02 eV under the path's start. The products' lowest form is 0.09 eV under the path's own end.", "over_the_free_gas_and_the_bare_film_eV": {"before the top": {"r²SCAN+rVV10": -0.38, "r²SCAN": -0.2, "rev-vdW-DF2": -0.38, "PBE0-D3(BJ)": -0.38}, "top": {"r²SCAN+rVV10": 3.21, "r²SCAN": 3.47, "rev-vdW-DF2": 3.22, "PBE0-D3(BJ)": 3.14}, "products": {"r²SCAN+rVV10": 1.65, "r²SCAN": 1.9, "rev-vdW-DF2": 1.73, "PBE0-D3(BJ)": 1.62}}, "barrier_eV": {"r²SCAN+rVV10": 3.59, "r²SCAN": 3.67, "rev-vdW-DF2": 3.6, "PBE0-D3(BJ)": 3.51}, "r²SCAN+rVV10": {"zero-point_energies_to_add_eV": {"before the top": 0.03, "top": 0.02, "products": 0.15}, "top's_imaginary_wavenumber_with_the_rest_of_the_film_held_per_cm": 435, "bare_film": {"M's_neighbours_Å": "N 1.77, C 1.85, C 1.86, C 1.88", "X's_neighbours_Å": "H 1.10, Si 1.83, Si 1.85, Si 1.94", "angles_at_X_from_M_degrees": [104, 111, 116], "distances_Å": {"M–X": 1.85}, "Bader_charges": {"M": 2.87, "X": -2.12}, "gap_at_Γ_eV": {"r²SCAN+rVV10": 3.94, "PBE0-D3(BJ)": 5.49}}, "before the top": {"distances_Å": {"M–X": 1.85, "M–Y": 5.65, "Y–H": 1.02, "X–H": 5.91}, "Bader_charges": {"M": 2.87, "X": -2.12, "Y": -1.19, "H": 0.4}, "Y's_neighbours_Å": "H 1.02, H 1.02, H 1.02", "gap_at_Γ_eV": {"r²SCAN+rVV10": 3.85, "PBE0-D3(BJ)": 5.43}}, "top": {"distances_Å": {"M–X": 2.91, "M–Y": 1.83, "Y–H": 1.11, "X–H": 1.57}, "Bader_charges": {"M": 2.89, "X": -1.93, "Y": -1.51, "H": 0.48}, "gap_at_Γ_eV": {"r²SCAN+rVV10": 3.05, "PBE0-D3(BJ)": 4.51}}, "products": {"distances_Å": {"M–X": 2.75, "M–Y": 1.81, "Y–H": 2.55, "X–H": 1.09}, "Bader_charges": {"M": 2.89, "X": -1.34, "Y": -1.64, "H": -0.05}, "Y's_neighbours_Å": "H 1.03, H 1.03, Si 1.81, Si 2.03", "other_bonds_changed": {"made": {"Si–N(Y)": 1}}, "gap_at_Γ_eV": {"r²SCAN+rVV10": 3.79, "PBE0-D3(BJ)": 5.33}}, "atoms_about_M_at_the_top_Å": "Si(M) 0.00 0.00 0.00; N -1.39 -0.40 -1.01; N(Y) 1.08 -1.48 -0.14; C 1.43 0.99 -0.72; C -0.51 0.61 1.72; H(H) 0.57 -1.94 0.73; H -0.05 1.62 1.76; H 1.55 0.66 -1.76; H 2.35 0.69 -0.20; H 2.07 -1.31 -0.05; H 0.90 -2.09 -0.94; H -0.64 2.50 0.01; H 1.43 2.07 -0.71; C -1.01 2.38 -1.00; H -0.20 2.20 -1.71; Si -2.30 1.10 -1.13; C(X) -0.72 -2.39 1.51; Si 0.24 -0.19 3.29; H 1.56 -0.79 2.93; H 0.09 -2.73 2.19; H -3.29 -1.81 0.10; N -1.59 -3.37 -1.10; Si -0.72 -3.80 0.41; Si -1.95 -1.99 2.79; H 2.37 -3.00 1.41; H 0.98 -3.03 -2.62; N -0.77 -1.48 4.04; N 0.85 -4.47 -0.19; Si 2.17 -4.40 0.97; C -1.23 -5.11 1.66", "rates": {"25 °C": {"log10_prefactor_per_s": 10.5, "log10_rate_once_there_per_s": -50.1, "log10_rate_at_1_bar_per_s": -50.2, "its_range_over_the_methods": [-53.9, -49.0], "free_energy_of_reaction_eV": 2.27}, "400 °C": {"log10_prefactor_per_s": 9.9, "log10_rate_once_there_per_s": -17.0, "log10_rate_at_1_bar_per_s": -19.2, "its_range_over_the_methods": [-21.2, -18.7], "free_energy_of_reaction_eV": 2.93}, "900 °C": {"log10_prefactor_per_s": 9.7, "log10_rate_once_there_per_s": -5.7, "log10_rate_at_1_bar_per_s": -8.7, "its_range_over_the_methods": [-9.9, -8.4], "free_energy_of_reaction_eV": 3.77}}}}, {"cell": 2, "atoms_M_and_X": [27, 72], "chosen_for": "being typical", "outcome": "The path has one saddle.", "over_the_free_gas_and_the_bare_film_eV": {"before the top": {"r²SCAN+rVV10": 0.12, "r²SCAN": 0.39, "rev-vdW-DF2": 0.15, "PBE0-D3(BJ)": 0.07}, "top": {"r²SCAN+rVV10": 2.69, "r²SCAN": 2.96, "rev-vdW-DF2": 2.67, "PBE0-D3(BJ)": 2.71}, "products": {"r²SCAN+rVV10": 1.72, "r²SCAN": 1.97, "rev-vdW-DF2": 1.73, "PBE0-D3(BJ)": 1.7}}, "barrier_eV": {"r²SCAN+rVV10": 2.57, "r²SCAN": 2.56, "rev-vdW-DF2": 2.51, "PBE0-D3(BJ)": 2.64}, "r²SCAN+rVV10": {"zero-point_energies_to_add_eV": {"before the top": 0.14, "top": -0.05, "products": 0.08}, "top's_imaginary_wavenumber_with_the_rest_of_the_film_held_per_cm": 698, "bare_film": {"M's_neighbours_Å": "N 1.75, C 1.88, C 1.90, C 1.96", "X's_neighbours_Å": "H 1.10, Si 1.86, Si 1.90, Si 1.91", "angles_at_X_from_M_degrees": [104, 110, 121], "distances_Å": {"M–X": 1.9}, "Bader_charges": {"M": 2.82, "X": -2.09}, "gap_at_Γ_eV": {"r²SCAN+rVV10": 3.89, "PBE0-D3(BJ)": 5.46}}, "before the top": {"distances_Å": {"M–X": 1.92, "M–Y": 2.1, "Y–H": 1.02, "X–H": 2.83}, "Bader_charges": {"M": 2.83, "X": -2.04, "Y": -1.33, "H": 0.42}, "Y's_neighbours_Å": "H 1.02, H 1.02, H 1.03, Si 2.10", "gap_at_Γ_eV": {"r²SCAN+rVV10": 3.85, "PBE0-D3(BJ)": 5.44}}, "top": {"distances_Å": {"M–X": 2.35, "M–Y": 1.83, "Y–H": 1.55, "X–H": 1.23}, "Bader_charges": {"M": 2.88, "X": -1.78, "Y": -1.53, "H": 0.24}, "gap_at_Γ_eV": {"r²SCAN+rVV10": 3.76, "PBE0-D3(BJ)": 5.3}}, "products": {"distances_Å": {"M–X": 2.78, "M–Y": 1.73, "Y–H": 2.63, "X–H": 1.1}, "Bader_charges": {"M": 2.86, "X": -1.32, "Y": -1.59, "H": -0.1}, "Y's_neighbours_Å": "H 1.01, H 1.02, Si 1.73", "gap_at_Γ_eV": {"r²SCAN+rVV10": 3.66, "PBE0-D3(BJ)": 5.17}}, "atoms_about_M_at_the_top_Å": "Si(M) 0.00 0.00 0.00; H(H) -1.23 -1.15 -0.59; N(Y) -1.82 0.06 0.19; N 1.83 0.02 -0.15; C 0.09 -0.74 1.75; C -0.05 1.62 -1.16; C(X) -0.55 -1.88 -1.30; H -2.23 -0.18 1.08; H -2.38 0.76 -0.29; H 0.89 1.61 -1.72; H 0.97 -1.37 1.88; H -0.80 -1.30 2.05; C 1.11 2.10 1.66; Si 0.33 0.76 2.83; Si 2.51 1.42 0.65; Si 0.12 2.95 0.18; H -1.38 -2.57 -1.02; H -2.84 -0.31 -1.78; Si -1.13 -1.25 -2.98; Si 0.81 -3.18 -1.54; N 0.23 -0.44 -3.80; C 2.14 -2.16 -2.35; N -2.71 -0.67 -2.72; H -4.23 -0.85 -0.16; N -1.45 -2.57 -4.00; N 0.17 -4.48 -2.57", "rates": {"25 °C": {"log10_prefactor_per_s": 15.8, "log10_rate_once_there_per_s": -27.7, "log10_rate_at_1_bar_per_s": -39.7, "its_range_over_the_methods": [-44.3, -39.3], "free_energy_of_reaction_eV": 2.24}, "400 °C": {"log10_prefactor_per_s": 14.2, "log10_rate_once_there_per_s": -5.0, "log10_rate_at_1_bar_per_s": -14.9, "its_range_over_the_methods": [-17.0, -14.8], "free_energy_of_reaction_eV": 2.85}, "900 °C": {"log10_prefactor_per_s": 13.8, "log10_rate_once_there_per_s": 2.8, "log10_rate_at_1_bar_per_s": -6.3, "its_range_over_the_methods": [-7.4, -6.2], "free_energy_of_reaction_eV": 3.6}}}}, {"cell": 3, "atoms_M_and_X": [7, 67], "chosen_for": "a low top", "outcome": "The path has one saddle. The barrier counts from another minimum of the molecule's, which lies 0.02 eV under the path's start.", "over_the_free_gas_and_the_bare_film_eV": {"before the top": {"r²SCAN+rVV10": -0.38, "r²SCAN": -0.14, "rev-vdW-DF2": -0.32, "PBE0-D3(BJ)": -0.36}, "top": {"r²SCAN+rVV10": 0.5, "r²SCAN": 0.75, "rev-vdW-DF2": 0.69, "PBE0-D3(BJ)": 0.47}, "products": {"r²SCAN+rVV10": -0.86, "r²SCAN": -0.63, "rev-vdW-DF2": -0.59, "PBE0-D3(BJ)": -0.87}}, "barrier_eV": {"r²SCAN+rVV10": 0.88, "r²SCAN": 0.89, "rev-vdW-DF2": 1.0, "PBE0-D3(BJ)": 0.83}, "r²SCAN+rVV10": {"zero-point_energies_to_add_eV": {"before the top": 0.07, "top": 0.1, "products": 0.09}, "top's_imaginary_wavenumber_with_the_rest_of_the_film_held_per_cm": 141, "bare_film": {"M's_neighbours_Å": "N 1.75, C 1.87, C 1.91, C 1.96", "X's_neighbours_Å": "H 1.10, Si 1.90, Si 1.96, Si 1.97", "angles_at_X_from_M_degrees": [102, 111, 121], "distances_Å": {"M–X": 1.96}, "Bader_charges": {"M": 2.8, "X": -2.02}, "gap_at_Γ_eV": {"r²SCAN+rVV10": 4.08, "PBE0-D3(BJ)": 5.67}}, "before the top": {"distances_Å": {"M–X": 1.96, "M–Y": 4.56, "Y–H": 1.02, "X–H": 3.51}, "Bader_charges": {"M": 2.8, "X": -2.03, "Y": -1.21, "H": 0.39}, "Y's_neighbours_Å": "H 1.02, H 1.02, H 1.02", "gap_at_Γ_eV": {"r²SCAN+rVV10": 4.08, "PBE0-D3(BJ)": 5.66}}, "top": {"distances_Å": {"M–X": 3.01, "M–Y": 1.89, "Y–H": 1.03, "X–H": 2.03}, "Bader_charges": {"M": 2.88, "X": -1.94, "Y": -1.48, "H": 0.51}, "gap_at_Γ_eV": {"r²SCAN+rVV10": 3.24, "PBE0-D3(BJ)": 4.76}}, "products": {"distances_Å": {"M–X": 3.31, "M–Y": 1.73, "Y–H": 2.22, "X–H": 1.09}, "Bader_charges": {"M": 2.93, "X": -1.38, "Y": -1.62, "H": -0.05}, "Y's_neighbours_Å": "H 1.01, H 1.01, Si 1.73", "gap_at_Γ_eV": {"r²SCAN+rVV10": 4.18, "PBE0-D3(BJ)": 5.77}}, "atoms_about_M_at_the_top_Å": "Si(M) 0.00 0.00 0.00; N -1.38 -0.68 0.80; C -0.12 -0.79 -1.68; N(Y) 1.59 -0.93 0.41; C 0.13 1.87 -0.24; H 1.29 -1.85 0.77; H(H) 2.04 -0.46 1.21; H -0.19 -1.88 -1.56; H 2.20 -1.08 -0.40; H 0.75 -0.57 -2.32; Si -1.65 -0.18 -2.50; C(X) 1.05 0.28 2.81; H 0.06 -2.24 2.21; H 3.07 1.05 0.51; H 2.14 0.13 2.80; Si 0.20 -1.22 3.32; C 3.19 2.13 0.61; Si 0.77 1.90 3.60; H 2.93 -3.29 -0.42; N -0.84 1.94 4.18; H 4.84 -0.14 1.48; N 1.66 2.06 5.10", "rates": {"25 °C": {"log10_prefactor_per_s": 11.4, "log10_rate_once_there_per_s": -3.5, "log10_rate_at_1_bar_per_s": -5.1, "its_range_over_the_methods": [-9.3, -4.5], "free_energy_of_reaction_eV": -0.32}, "400 °C": {"log10_prefactor_per_s": 11.4, "log10_rate_once_there_per_s": 4.8, "log10_rate_at_1_bar_per_s": 0.4, "its_range_over_the_methods": [-1.4, 0.7], "free_energy_of_reaction_eV": 0.27}, "900 °C": {"log10_prefactor_per_s": 11.4, "log10_rate_once_there_per_s": 7.6, "log10_rate_at_1_bar_per_s": 2.5, "its_range_over_the_methods": [1.4, 2.6], "free_energy_of_reaction_eV": 1.0}}}}, {"cell": 3, "atoms_M_and_X": [14, 70], "chosen_for": "being typical", "outcome": "The path has one saddle. The products' lowest form is 0.08 eV under the path's own end.", "over_the_free_gas_and_the_bare_film_eV": {"before the top": {"r²SCAN+rVV10": -0.38, "r²SCAN": -0.14, "rev-vdW-DF2": -0.31, "PBE0-D3(BJ)": -0.36}, "top": {"r²SCAN+rVV10": 2.86, "r²SCAN": 3.13, "rev-vdW-DF2": 2.85, "PBE0-D3(BJ)": 2.87}, "products": {"r²SCAN+rVV10": 1.09, "r²SCAN": 1.33, "rev-vdW-DF2": 1.12, "PBE0-D3(BJ)": 1.07}}, "barrier_eV": {"r²SCAN+rVV10": 3.24, "r²SCAN": 3.27, "rev-vdW-DF2": 3.16, "PBE0-D3(BJ)": 3.23}, "r²SCAN+rVV10": {"zero-point_energies_to_add_eV": {"before the top": 0.07, "top": -0.04, "products": 0.1}, "top's_imaginary_wavenumber_with_the_rest_of_the_film_held_per_cm": 1309, "bare_film": {"M's_neighbours_Å": "H 1.49, N 1.76, C 1.85, C 1.89", "X's_neighbours_Å": "H 1.10, Si 1.85, Si 1.85, Si 1.89", "angles_at_X_from_M_degrees": [106, 110, 116], "distances_Å": {"M–X": 1.85}, "Bader_charges": {"M": 2.83, "X": -2.12}, "gap_at_Γ_eV": {"r²SCAN+rVV10": 4.08, "PBE0-D3(BJ)": 5.67}}, "before the top": {"distances_Å": {"M–X": 1.85, "M–Y": 4.56, "Y–H": 1.02, "X–H": 5.54}, "Bader_charges": {"M": 2.83, "X": -2.13, "Y": -1.21, "H": 0.38}, "Y's_neighbours_Å": "H 1.02, H 1.02, H 1.02", "gap_at_Γ_eV": {"r²SCAN+rVV10": 4.08, "PBE0-D3(BJ)": 5.66}}, "top": {"distances_Å": {"M–X": 2.01, "M–Y": 1.81, "Y–H": 1.51, "X–H": 1.4}, "Bader_charges": {"M": 2.93, "X": -1.94, "Y": -1.48, "H": 0.3}, "other_bonds_changed": {"made": {"Si(M)–H(H)": 1}}, "gap_at_Γ_eV": {"r²SCAN+rVV10": 4.01, "PBE0-D3(BJ)": 5.61}}, "products": {"distances_Å": {"M–X": 2.88, "M–Y": 1.71, "Y–H": 3.71, "X–H": 1.08}, "Bader_charges": {"M": 2.87, "X": -1.4, "Y": -1.63, "H": -0.05}, "Y's_neighbours_Å": "H 1.01, H 1.01, Si 1.71", "gap_at_Γ_eV": {"r²SCAN+rVV10": 4.09, "PBE0-D3(BJ)": 5.68}}, "atoms_about_M_at_the_top_Å": "Si(M) 0.00 0.00 0.00; H -0.72 -1.25 0.57; H(H) -1.32 0.30 -1.03; N(Y) -1.56 0.84 0.35; N 0.69 1.71 -0.29; C 1.68 -0.81 0.33; C(X) -0.50 -0.44 -1.89; H -2.30 0.35 0.85; H -1.64 1.85 0.39; H -1.38 -0.08 -2.45; Si 1.87 2.16 0.86; Si -0.83 -2.29 -2.02; Si 0.69 0.41 -3.14; H -3.25 0.46 -0.92; N 0.02 2.01 -3.03; H -3.44 -1.14 1.44; C -3.79 -0.19 -1.61; H -3.28 -0.17 -2.58; H -3.80 1.28 1.68; N -1.16 -2.57 -3.74", "rates": {"25 °C": {"log10_prefactor_per_s": 13.6, "log10_rate_once_there_per_s": -41.2, "log10_rate_at_1_bar_per_s": -42.7, "its_range_over_the_methods": [-47.2, -42.4], "free_energy_of_reaction_eV": 1.64}, "400 °C": {"log10_prefactor_per_s": 12.3, "log10_rate_once_there_per_s": -11.9, "log10_rate_at_1_bar_per_s": -16.3, "its_range_over_the_methods": [-18.2, -16.1], "free_energy_of_reaction_eV": 2.25}, "900 °C": {"log10_prefactor_per_s": 12.0, "log10_rate_once_there_per_s": -2.0, "log10_rate_at_1_bar_per_s": -7.0, "its_range_over_the_methods": [-8.2, -7.0], "free_energy_of_reaction_eV": 3.01}}}}], "run_times": ["r²SCAN+rVV10 relaxation of the film alone, in VASP, 3 runs (140 atoms): 214 to 271 s each on 16 vCPUs (AMD EPYC, Intel Xeon).", "a search for the reaction's paths with the learned potential PET-MAD and D3(BJ), 3 runs (144 atoms): 7,464 to 10,292 s each on 8 vCPUs (AMD EPYC).", "r²SCAN+rVV10 search for the saddle and its two sides, in VASP, with the learned potential PET-MAD choosing the steps, 6 runs (144 atoms): 1,519 to 4,322 s each on 16 vCPUs (AMD EPYC, Intel Xeon).", "r²SCAN+rVV10 relaxation of the products, in VASP, with the learned potential PET-MAD choosing the steps, 6 runs (144 atoms): 189 to 337 s each on 16 vCPUs (AMD EPYC, Intel Xeon).", "single points in r²SCAN+rVV10, then rev-vdW-DF2, then r²SCAN, then PBE0-D3(BJ), in VASP, 22 runs (4 to 144 atoms): 165 to 1,284 s each on 16 vCPUs (AMD EPYC, Intel Xeon).", "r²SCAN+rVV10 vibrations of the reacting atoms, by finite differences, in VASP, 24 runs (140 to 144 atoms): 665 to 2,438 s each on 16 vCPUs (AMD EPYC, Intel Xeon).", "r²SCAN+rVV10 single points with no spin, opposed spins and as a triplet, in VASP, 12 runs (144 atoms): 411 to 610 s each on 16 vCPUs (AMD EPYC, Intel Xeon).", "r²SCAN+rVV10 relaxation of the film once the gas is taken out, in VASP, with the learned potential PET-MAD choosing the steps, 6 runs (140 atoms): 204 to 339 s each on 16 vCPUs (AMD EPYC, Intel Xeon).", "r²SCAN+rVV10 relaxation and vibrations of the free gas, in VASP (4 atoms): 650 s on 16 vCPUs (Intel Xeon)."]}